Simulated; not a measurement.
{"formula": "Ca2Sb2O7", "space_group": "Imma", "property": "point defect", "of": {"defect": "Ca vacancy", "site": ["Ca", "4c", 0.25, 0.25, 0.25]}, "method": {"name": "r²SCAN supercell at one k-point, searched from several starting structures in PBEsol, corrected for its size, and set against HSE06's band edges", "program": "VASP 6.6.1, with our DFT code for the band edges and the permittivity, and pydefect 0.10.1 for the correction", "known_error": "This sort of defect wasn't checked systematically, but donors' levels deeper than 0.1 eV were 0.4 eV from measured ones on average, and anion vacancies' 0.6 eV, and localised holes were up to 0.8 eV too deep; formation energies were 0.5 eV off for Schottky and Frenkel pairs, nearly all in halides, and a like calculation of neutral oxygen vacancies was 0.8 eV off."}, "notes": ["The remaining notes are on the crystal's structure and ground state.", "The gap in r²SCAN is typically 20 to 30% too narrow, by our tests."], "caution": "Some of these results are doubtful; see the notes after them.", "structure": {"cell": {"a": 7.314, "b": 10.228, "c": 7.479}, "sites": [["Ca", "4a", 0, 0, 0], ["Ca", "4c", 0.25, 0.25, 0.25], ["Sb", "4b", 0, 0, 0.5], ["Sb", "4d", 0.25, 0.25, 0.75], ["O", "4e", 0, 0.25, 0.8472], ["O", "8h", 0, 0.0938, 0.2713], ["O", "16j", 0.2086, 0.1182, 0.5634]], "relaxed_in": "r²SCAN", "starting_structure": "a calculated one from the Materials Project"}, "values": {"host_band_gap_eV": 3.78, "stable_charges": null, "transition_levels": [{"charges": "0/-1", "above_valence_band_eV": null, "below_conduction_band_eV": null}, {"charges": "-1/-2", "above_valence_band_eV": 1.71, "below_conduction_band_eV": 2.07, "kind": "hole localised at the defect"}], "formation_energy_with_fermi_level_at_valence_band_top_eV": {"+3": 1.39, "0": null, "-1": 5.01, "-2": 6.72}, "formation_energy_with_fermi_level_in_mid_gap_eV": 2.94, "growth_for_these_energies": {"favours_the_defect": "most", "chemical_potentials_from_elements_at_0_K_eV": {"Ca": -6.22}, "in_equilibrium_with": ["O₂ gas at 1000 K and 1 bar", "solid CaSb₂O₆ from the Materials Project"]}, "opposite_growth": {"chemical_potentials_from_elements_at_0_K_eV": {"Ca": -3.91}, "in_equilibrium_with": ["solid CaO from the Materials Project", "solid Ca₂Sb₂O₅ (structure by analogy)"], "adds_to_formation_energy_eV": 2.31}, "unpaired_electrons": {"-1": 1, "-2": 0}, "capture_of_a_carrier": {"charge_before": -1, "captures": "electron", "zero_phonon_line_eV": 2.07, "relaxation_energy_eV": 1.31, "mean_phonon_energy_meV": 53, "huang_rhys_factor": 24.5, "classical_barrier_to_nonradiative_capture_eV": 0.11, "emission_peak_if_radiative_eV": 0.76, "emission_width_at_300_K_eV": 0.71}}, "ground_state": {"method": "r²SCAN", "program": "our DFT code", "energy_above_hull_meV_per_atom": 0, "magnetic_order": "none"}, "notes_on_the_results": {"notes": ["Charges from +4 to −2 were calculated, in a supercell of 88 atoms whose images lie 10.5 Å apart. There, at one mean-value k-point, away from Γ, VASP relaxed 39 defect structures with PBEsol, and then, with r²SCAN, the best at each charge that the defect held. A relaxation stops, often at its first step in the second functional, once it is predicted to gain under 4 meV more in the first or 8 meV in the second, and that gain is counted. One that runs out of steps may have up to 50 meV left. The size correction (after Kumagai and Oba) uses a static permittivity of 12 to 21 by axis. Of two sites it is on the one that is lowest at a charge of −2, by 0.22 eV in PBEsol. Its other charges were started only there, and on another site its levels may differ.", "Aligned by the mean electrostatic potential, HSE06's valence-band top lies 0.84 eV below r²SCAN's, and its conduction-band bottom 0.29 eV above r²SCAN's, whose gap is 2.65 eV with the supercell's settings. These values leave out spin–orbit coupling, which hardly changes the ground state's gap. Unless it is said below, a deep level stays put while those edges move, so its depth changes by that edge's shift.", "The level (0/−1) isn't given: a further hole may well be held like the one before it, but this method can't show how deeply. At the level (−1/−2) the hole is localised on a single O (one with 2 Ca and 1 Sb neighbours). Its energy is taken from the orbital that it empties, in the distorted cell with that orbital filled, since r²SCAN would spread it out, and moves with the valence-band top from r²SCAN to HSE06.", "At a charge of −2, its 8 nearest O (at first 2.43 to 2.72 Å away) move about 0.2 Å outwards. At a charge of +3, with one unpaired electron and 90% of the atoms' spin on three O, one O atom nearby moves 3.2 Å, into the empty site, and then has 2 O at 1.36 Å, while one other O atom moves 2.7 Å. At a charge of −1 the defect has the localised hole. 86% of its orbital is on one O. The O's bond to Sb, of 1.91 Å, lengthens by 0.11 Å, and its 2 bonds to Ca, of 2.18 to 2.35 Å, lengthen by between 0.13 and 0.19 Å.", "At a charge of −1 the defect can capture an electron from the conduction-band bottom, which frees 2.07 eV. The atoms then move, by 2.7 amu^½ Å in mass-weighted distance, and give 1.31 eV to phonons, so the emission peaks at 0.76 eV. Of that relaxation, 0.41 eV is the correction for the cell's size, mostly for the ions' polarisation beyond it. The motion and its forces are only those within the cell. By the forces that set off that motion, the phonons' mean energy is 53 meV, and so the Huang–Rhys factor is 25. That makes the band 0.62 eV wide at half its height in the cold, and 0.71 eV at 300 K. The two states' parabolas cross 0.11 eV up, which is the classical barrier to capture without light. Any error in HSE06's gap passes into these energies. Stiff modes rule the phonons' mean energy, so the Huang–Rhys factor is a lower bound. In our tests in GaN, this method's emission peaks were 0.15 to 0.9 eV too low.", "At a charge of +2 at least one starting structure didn't settle, or rearranged the whole cell, and is left out. At a charge of 0 or above, the vacancy's holes can bond the anions around it in many ways. So further starting structures brought those anions together, or moved one towards the empty site. The most promising new structures, if any, were also relaxed in r²SCAN, and count where it finds them clearly lower. A still lower one isn't ruled out.", "These further numbers aren't settled. A state at a charge of 0 isn't counted, since this method can't put a further, loosely held hole on the same footing as the trapped first one. If it is counted, then by r²SCAN's own states, at +4, +3, +2, +1, 0, −1 and −2, without the trapped one, the metastable (0/−1) lies 1.07 eV above the valence-band top, and (+1/−1) lies 1.10 eV above the valence-band top.", "With the Fermi level at the valence-band top, Sb on Ca's site and a distant vacancy of Sb together cost 0.8 eV less, so there this vacancy may turn into such a pair. By this method a hole also traps itself in the perfect crystal, by 0.66 eV, so no more than the rest of its depth binds it to the defect. Whether a charge more positive than 0 is stable isn't known, since that turns on an energy that this method can't give.", "These numbers aren't settled, and are only for information. The charges that came out stable are +3, −1 and −2. With the Fermi level at the valence-band top, the formation energy came out at 2.36 eV at a charge of +2, 3.24 eV at +1 and 4.91 eV or less at 0. A bound isn't a run's energy, but that of the next charge with a weakly bound carrier added. Counted from the valence-band top, the runs put the level (+3/−1) at 0.91 eV.", "O₂ is taken as no richer than at 1000 K and 1 bar, and all else is at 0 K. With the Fermi level less than 0.42 eV below the conduction-band bottom its energy is below zero, so it would form until it had pushed the Fermi level back.", "Only the nearest neighbours are listed, so longer bonds may be left out. HSE06 often makes so wide a gap too narrow, by a few tenths of an eV or, in the widest, by over 2 eV, so levels may lie further from one edge or both than is given, and one just inside the true gap may be missed. The edges' error also passes into the formation energies of charged states, and of those with a shallow or localised carrier.", "The remaining notes are on the crystal's structure and ground state.", "Only estimates put some other structures of this formula higher, so one may still be lower. They rest partly on a stored DFT result in our DFT code's r²SCAN+rVV10, shifted by a fit to the scale of our DFT code's r²SCAN, and partly on structures that a learned potential relaxed, and DFT didn't."]}, "run_times": {"this_property": ["Our DFT code, r²SCAN single point (22 atoms, 45 k-points): 6 s on 4 vCPUs (Intel Xeon 6975P-C).", "Our DFT code, HSE06 single point with band energies (22 atoms, 45 k-points, bands at 2 k-points): 1.9 min on 16 vCPUs (AMD EPYC).", "Our DFT code, r²SCAN single point with band energies (22 atoms, 4×4×4 k-mesh, bands at 4 k-points): 14 s on 4 vCPUs (Intel Xeon 6975P-C).", "Our DFT code, r²SCAN DFPT Γ-point phonons, permittivity and Born charges with their ground state (22 atoms, 45 k-points, further k-points of its own for the field's response): 55 s on 16 vCPUs (AMD EPYC).", "pydefect, finite-size charge corrections, 42 runs: 2 to 8 s each on 4 vCPUs, summing to 2.0 min.", "Its runs, timed or not, include those on the perfect crystal, and any on an element, but not those behind its hull of competing phases."]}}